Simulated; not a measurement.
{"formula": "Au3Sb2", "space_group": "C2/c", "property": "optical response and colour of a metal", "method": {"name": "r²SCAN", "program": "dft", "known_error": "In our tests on 21 metals, its reflectance near 633 nm missed the measured one by 4 percentage points in the median, but by 19 to 28 in copper, TiN and AuAl₂, and in an earlier test by 38 in VN."}, "notes": ["The spectrum is that of independent particles, without local fields or spin–orbit coupling. The free electrons' damping isn't calculated, but taken as 0.1 eV. The transitions between bands are smeared by 0.1 eV, and their lifetimes, which would smooth peaks and dips, are left out.", "A reflectance is a flat surface's at normal incidence, and the colour is that of its mirror reflection in daylight. They and ε are means over polarisations. The film is free-standing and has that mean ε, and the sunlight is AM1.5G. The sphere is far smaller than the wavelength, and a value for a range is a mean over photon energy.", "r²SCAN puts the filled d bands of Au too high, so any transitions from them begin too low, in a true metal by some tenths of an eV.", "The lowest plasmon is taken as the first energy at which ε₁ rises through zero with an ε₂ under 2, or under 5 if that zero is sharp. The strongest peak of energy loss can lie far higher. Over 8 eV ε₁ often grazes zero, so the plasmon can be many eV wide, and another zero could have counted. Its energy hasn't been tested against measurement."], "structure": {"cell": {"a": 12.074, "b": 6.629, "c": 8.021, "beta": 131.62}, "sites": [["Au", "4e", 0, 0.0577, 0.25], ["Au", "8f", 0.1282, 0.299, 0.7739], ["Sb", "8f", 0.1286, 0.3094, 0.1612]], "relaxed_in": "r²SCAN", "starting_structure": "a calculated one from the Alexandria database"}, "values": {"unscreened_plasma_energy_of_free_electrons_eV": 4.13, "least_unscreened_plasma_energy_over_polarisations_eV": 3.79, "polarisation_of_plasmon_and_onset": "in the direction in which the crystal conducts best", "lowest_plasmon_eV": 10.68, "interband_onset_eV": null, "reflectance_percent": {"450 nm": 56, "550 nm": 57, "633 nm": 56, "650 nm": 57}, "permittivity_at_633_nm": {"ε1": -4.1, "ε2": 18}, "interband_ε2": {"0.5 eV": 62, "0.75 eV": 59, "1 eV": 43, "1.25 eV": 34, "1.5 eV": 27, "2 eV": 18, "3 eV": 13, "5 eV": 6.6}, "plasmonic_quality_−ε1/ε2_at_633_nm": 0.22, "colour_CIELAB": {"L*": 80, "a*": -2, "b*": 1, "C*": 2}, "sunlight_absorbed_by_an_opaque_piece_percent": 38, "daylight_through_a_10_nm_film_percent": 23, "width_of_hyperbolic_range_eV": 0.0, "absorption_of_a_small_sphere_in_water_um2_per_um3": {"400 to 700 nm": 16, "700 to 1350 nm": 5.1}, "mean_interband_ε2_from_800_to_2500_nm": 44}, "ground_state": {"method": "r²SCAN", "program": "dft", "energy_above_hull_meV_per_atom": 46, "magnetic_order": "none"}, "notes_on_the_results": {"notes": ["The free electrons' plasma energy is 4.13 eV (4.3 along b, 4.3 at 4° from a and 3.8 nearly perpendicular to the ab plane). The plasmon is given for light polarised in the direction in which the crystal conducts best. That polarisation's ε₁ first rises through zero at 0.68 eV, but with an ε₂ of 65 that is too damped to count as a plasmon. The lowest zero that is sharp, or has little loss, is the plasmon at 10.68 eV.", "For light polarised in the direction in which the crystal conducts best, the ε₂ of the transitions between bands is already over 1 at 0.3 eV, the lowest energy that is looked at, so no onset is given. A clear window, in which it stays under 1 just above the plasmon, is looked for only where the plasmon lies under 5 eV.", "At 633 nm, by axis, ε is −12 + 21i along b, −4.3 + 20i at 14° from a and 3.5 + 14i at 27° from c. Depending on the polarisation, the reflectance runs from 44 to 67%, a contrast of 23 points.", "The absorption of a small sphere of it in water has no strong, clear peak between 0.5 and 5 eV, but rises to 80 μm² per μm³ by 5 eV. The sphere's plasmon needs ε₁ near −3.5 and a small ε₂.", "From 1.60 eV to 2.98 eV, ε₁ is negative for one polarisation and positive for another, and that is the widest of several such stretches. But to count as hyperbolic it has to be larger in size than ε₂ in both, and no such range is 0.05 eV wide. Within that stretch it comes nearest at 2.16 eV, where ε is −9.7 + 19i along b and 6.2 + 15i nearly perpendicular to the ab plane."]}, "run_times": {"this_property": ["r²SCAN single point with independent-particle optics (10 atoms, 288 k-points, 144-point k-mesh for the optics, 156 bands, k·p interpolation between the k-points): 49 s on 16 vCPUs (Intel Xeon)."]}}